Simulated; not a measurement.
{"formula": "SrNbIr", "space_group": "P4/nmm", "property": "Mössbauer parameters", "of": {"nucleus": "193Ir"}, "method": {"name": "r²SCAN", "program": "dft", "known_error": "These runs use's own PAW data, which differ from the ground state's."}, "notes": ["Spin–orbit coupling is left out, which can move the gradients at and beside Ir. In our tests it moved some heavy elements' by next to nothing, and Bi's in Bi₂Se₃ by over half."], "values": {"sites": {"Ir": {"isomer_shift_mm_per_s": 2.73, "quadrupole_splitting_mm_per_s": -2.11, "Vzz_1e21_V_per_m2": -13.7, "asymmetry": 0, "Vzz_axis": "along c"}}}, "structure": {"origin_choice": 2, "cell": {"a": 4.561, "c": 7.346}, "sites": [["Sr", "2c", 0.25, 0.25, 0.3548], ["Nb", "2a", 0.75, 0.25, 0], ["Ir", "2c", 0.25, 0.25, 0.8379]], "relaxed_in": "r²SCAN", "starting_structure": "a calculated one from the Alexandria database"}, "ground_state": {"method": "r²SCAN", "program": "dft", "energy_above_hull_meV_per_atom": 14, "magnetic_order": "none"}, "notes_on_the_results": {"notes": ["The parameters are for atoms at rest. Velocities are for the γ ray of 73 keV. The splitting has the sign of eQVzz, for the ground level's tabulated quadrupole moment Q of +751 mb (Stone, IAEA, INDC(NDS)-0833, 2021).", "By Löwdin's projections in the DFT code, Ir's d orbitals hold 7.93 electrons, and dxy + dx²−y² − (dxz + dyz)/2 − dz² is −0.16, with z along the axis of Vzz. These counts move charge from anions to cations, so they compare only between sites with like neighbours, and to about 0.03 electron. A positive imbalance makes Vzz more positive, but uneven p orbitals, which aren't counted, often outweigh it.", "The isomer shift is against Ir metal, from the density at the nucleus by a straight line that is fitted to the measured shifts of 7 sites. So few sites make the known error itself unsure, and five of them are complex ions, which we calculated in salts of our own choice."]}, "run_times": {"this_property": ["r²SCAN single point with electric field gradients (6 atoms, 2,592 k-points): 42 s on 4 vCPUs (Intel Xeon).", "r²SCAN single point with electric field gradients on a coarser k-mesh as a check (6 atoms, 1,210 k-points): 26 s on 4 vCPUs (Intel Xeon).", "r²SCAN single point (6 atoms, 576 k-points): 19 s on 4 vCPUs (AMD EPYC).", "Together these used 5.8 vCPU-minutes."]}}